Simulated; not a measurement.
{"step": "CH3CHCHC* → CH2CHCHC* + H*", "face": "NbSi₂(10-12)", "about": "Part of a network of reactions for the thermal atomic layer deposition of NbSi2 on itself. The slab was cut from the crystal at rev-vdW-DF2's lattice (a = 4.810, c = 6.607 Å), and is 7.6 Å thick, with its lowest 52% of atoms held and Si outermost. In rev-vdW-DF2 it had the lowest surface energy, by only 1 to 3%, of 24 endings of 6 low-index faces that aren't polar, each in its smallest cell, at chemical potentials midway between those of the film's equilibria with its two neighbouring solids. In rev-vdW-DF2's tests of this slab with Cl, CO and an adatom, a finer k-mesh than the energies' moved an energy of adsorption by up to 0.006 eV (0.5%), a wider cell (where the site was the same) by 0.01 eV (1.0%), and more held layers by 0.03 eV (2.5%), where the percentages are of those energies' mean size.", "method": "Plane-wave PAW DFT in our DFT code. rev-vdW-DF2 made the structures and vibrations, from starts that learned potentials proposed, and r²SCAN+rVV10, optB88-vdW and RPBE are single points on those structures. optB88-vdW is close kin to rev-vdW-DF2, so their agreement shows little, and RPBE has no dispersion, so it binds large fragments too weakly. A star marks what is adsorbed. Each fragment is alone in its cell on a clean face, where a film that grows is crowded and rough. Energies are electronic, with no zero-point energy unless they say so. The slab is Nb27Si60, with its lowest 45 atoms held, in a cell of 1.53 nm² by 25 Å, with a dipole correction. Its k-mesh is 2×2 shifted for structures and 3×3 shifted for energies, which are extrapolated from a Gaussian smearing of 0.2 eV. Each energy had a search for lower electronic states. rev-vdW-DF2's also tested for a magnet, and the other methods have spin only where it found one. Wavenumbers are with the slab held still, so by the reduced mass the stretch of a bond to one of its atoms is too low, by up to about half where that atom is much the lighter. Reactants and products are each at their lowest found, and apart, from runs that aren't among those timed here. Atoms count as bonded within 1.22 times the sum of their covalent radii plus 0.1 Å, and hollows of different stacking aren't told apart.", "search": "The learned potential PET-MAD began 18 scans and 40 guesses with the bonds half made, and refined the lowest, which it also tried at 24 other places. Another learned potential climbed from 32 copies of the lowest tops. DFT tried 4 of the lowest paths, and a lower one may exist. Moves between sites and conformers are taken to be faster than the step. One calculator jumped between all these structures, which is the likely cause of any warning on its trajectory's energy.", "known_errors": ["Against 15 barriers of small molecules on Ru, Rh, Ir and NiAl, derived from measurements (three are those of functionals that match molecular beams, one of them RPBE), the mean absolute error was 0.41 eV (46% of the mean size) in rev-vdW-DF2, 0.50 (55%) in r²SCAN+rVV10, 0.35 (39%) in optB88-vdW and 0.16 (18%) in RPBE. On average rev-vdW-DF2 put the 7 from the gas 0.56 eV (77%) too low, the 5 splittings on the surface 0.29 eV (31%) too low and the 3 recombinations 0.28 eV (22%) too high. In rev-vdW-DF2, 29 differences between them of over 0.2 eV (0.87 on average) were 58% off, and 86% had the right sign. So rev-vdW-DF2 missed our pass mark (0.2 eV and 25%, with differences under 50% off and 85% right in sign). RPBE met it. Trends between faces are barely tested. No measured case had a halogen, a precursor or a large ligand, or was on Mo or a silicide.", "A random 162 steps were searched again on PET-MAD alone, about three times as hard and from another seed. In rev-vdW-DF2 its top was over 0.1 eV lower (about 14% of a typical barrier) in 24, and that much higher in 11. Only 10 of the lower ones were converged saddles that lead to the products, and those were at most 0.5 eV lower.", "As a test of the program alone, VASP made r²SCAN+rVV10 single points on the same structures for 1099 steps of smaller fragments without spin. Its barriers differed from our DFT code's by a mean 0.004 eV (0.6% of their mean size), and by at most 0.03."], "outcome": "The top is a saddle that was converged on DFT's forces, with a negative curvature along its mode. DFT relaxations from its two sides gave the structures before and after it. Those could stop at 0.05 eV/Å, so either may be a shelf and no true minimum.", "top_above_the_reactants_eV": {"rev-vdW-DF2": 1.32, "r²SCAN+rVV10": 1.4, "optB88-vdW": 1.28, "RPBE": 1.31, "range": "0.12 eV, 9% of their mean size (0.12 eV without RPBE)"}, "reaction_energy_eV": {"rev-vdW-DF2": 0.17, "r²SCAN+rVV10": 0.24, "optB88-vdW": 0.21, "RPBE": 0.43, "range": "0.26 eV, 99% of their mean size (0.07 eV without RPBE)", "signs": "agree"}, "rates": {"about": "By transition-state theory, at kT/h over the highest in free energy of the top and the two sides, with no tunnelling, diffusion or count of equivalent paths. Where two fragments meet, a constant is per site, and is to be multiplied by both coverages. The adsorbate's atoms vibrate harmonically on a rigid slab, with imaginary modes and those under 50 cm⁻¹ raised to that, which understates the entropy of what is loosely bound.", "°C": [200, 300, 400], "forward": {"rev-vdW-DF2_zero_point_change_to_the_top_eV": -0.16, "rev-vdW-DF2_prefactor_over_the_top_at_300_°C_per_s": "1.2e+13", "log10_rate_constant_per_s": {"rev-vdW-DF2": [0.6, 2.9, 4.4], "r²SCAN+rVV10": [-0.2, 2.1, 3.8], "optB88-vdW": [1.0, 3.2, 4.7], "RPBE": [0.7, 2.9, 4.5], "range": [1.2, 1.1, 0.9], "range_without_RPBE": [1.2, 1.1, 0.9]}}, "backward": {"rev-vdW-DF2_zero_point_change_to_the_top_eV": -0.04, "rev-vdW-DF2_prefactor_over_the_top_at_300_°C_per_s": "3.8e+13", "log10_rate_constant_per_s": {"rev-vdW-DF2": [1.6, 3.7, 5.3], "r²SCAN+rVV10": [1.5, 3.7, 5.2], "optB88-vdW": [2.5, 4.5, 5.9], "RPBE": [4.5, 6.2, 7.3], "range": [3.0, 2.5, 2.1], "range_without_RPBE": [1.0, 0.8, 0.7]}}}, "in_rev-vdW-DF2": {"apart": {"CH3CHCHC*": "C to 1 Nb and 2 Si; C to 1 Nb and 1 Si; C to 1 Si", "CH2CHCHC*": "C to 2 Nb and 1 Si; C to 1 Nb (×2); C to 1 Si", "H*": "H to 1 Nb and 1 Si"}, "along_the_path": {"before": {"eV_against_the_top_on_the_structures_mesh": -0.66, "parting_C6–H8_Å": 1.11, "bonded": "C to 1 Nb and 2 Si"}, "top": {"eV_against_the_top_on_the_structures_mesh": 0.0, "parting_C6–H8_Å": 1.72, "bonded": "C to 1 Nb and 2 Si; H to 1 Si"}, "after": {"eV_against_the_top_on_the_structures_mesh": -0.32, "parting_C6–H8_Å": 2.83, "bonded": "C to 1 Nb and 2 Si; H to 1 Nb and 1 Si"}}, "at_the_top": {"bonds_to_the_slab_Å": {"C1–Si(s)": [1.86, 1.91], "C1–Nb(s)": [2.4], "H8–Si(s)": [1.58]}, "own_bonds_Å": {"C1–C2": 1.42, "C2–H3": 1.1, "C2–C4": 1.41, "C4–H5": 1.09, "C4–C6": 1.38, "C6–H7": 1.09, "C6–H9": 1.09}, "bader_charge_e": -1.93, "bader_charges_e": {"C1": -1.55, "C2": -0.03, "H3": 0.02, "C4": 0.01, "H5": 0.03, "C6": -0.05, "H7": 0.04, "H8": -0.45, "H9": 0.05}, "work_function_eV": {"clean": 4.98, "with_it": 4.58}, "d_band_centre_of_the_bonded_atoms_when_clean_eV": 0.59, "largest_move_of_a_slab_atom_Å": 0.56, "wavenumbers_cm-1": "524i 79 163 173 216 317 350 473 537 555 712 743 851 931 966 1001 1061 1236 1262 1375 1405 1477 1597 2978 3035 3061 3127", "structure_Å": "C1 0.00 0.00 0.40; C2 0.33 -0.87 1.47; H3 -0.43 -1.62 1.72; C4 1.45 -0.88 2.33; H5 1.54 -1.75 2.99; C6 2.46 0.05 2.33; H7 2.33 1.02 1.84; H8 3.41 -0.50 1.01; H9 3.27 -0.01 3.06; Nb(s) -0.07 -1.41 -1.54; Si(s) 0.88 1.31 -0.59; Si(s) -1.88 -0.07 0.03; Si(s) 3.90 -0.06 -0.43"}}, "run_times": ["a search for a fragment's poses with the learned potential PET-MAD (96 atoms): 461 s on 16 vCPUs (Intel Xeon).", "a search for a step's saddles with the learned potential PET-MAD (96 atoms): 795 s on 16 vCPUs (AMD EPYC).", "rev-vdW-DF2 search for a saddle and its ends in our DFT code, with the learned potential PET-MAD choosing the steps, 2 runs (96 atoms): 773 to 996 s each on 16 vCPUs (AMD EPYC, Intel Xeon).", "rev-vdW-DF2 relaxation of a slab in our DFT code (87 atoms): 33 s on 16 vCPUs (AMD EPYC).", "rev-vdW-DF2 single point on a slab in our DFT code, with a search for lower electronic states, 3 runs (87 to 96 atoms): 16 to 348 s each on 16 vCPUs (AMD EPYC, Intel Xeon).", "r²SCAN+rVV10 single point on a slab in our DFT code, with a search for lower electronic states, 2 runs (87 to 96 atoms): 89 to 259 s each on 16 vCPUs (AMD EPYC, Intel Xeon).", "optB88-vdW single point on a slab in our DFT code, with a search for lower electronic states, 2 runs (87 to 96 atoms): 48 to 66 s each on 16 vCPUs (AMD EPYC).", "RPBE single point on a slab in our DFT code, with a search for lower electronic states, 2 runs (87 to 96 atoms): 24 to 89 s each on 16 vCPUs (AMD EPYC, Intel Xeon).", "searches for saddles and their ends with a learned potential, and not DFT (96 atoms): 20 s on one shared H100.", "rev-vdW-DF2 force constants of an adsorbate by finite differences in our DFT code, 2 runs (96 atoms): 504 to 1,224 s each on 16 vCPUs (AMD EPYC, Intel Xeon)."]}